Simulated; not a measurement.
{"formula": "Mo2SeS3", "space_group": "P3m1", "property": "point defect", "of": {"defect": "Nb on Mo's site", "site": ["Mo", "1a", 0, 0, 0]}, "method": {"name": "HSE06 supercell at one k-point, with the atoms held where r²SCAN+rVV10 left them after a search in PBEsol, and corrected for its size", "program": "VASP 6.6.1, with our DFT code for the band gap and the permittivities, and pydefect 0.10.1 for the correction", "known_error": "Only two deep acceptors' levels were checked, which were 0.06 and 0.13 eV deeper than measured."}, "notes": ["Where Nb has a partly filled d or f shell, its levels are less sure, since its structures and spins are r²SCAN's, and a hybrid too can misplace such a shell.", "Only the nearest neighbours are listed, so longer bonds may be left out."], "caution": "Some of these results are doubtful; see the notes after them.", "values": {"host_band_gap_eV": 1.17, "stable_charges": [0, -1], "transition_levels": [{"charges": "0/-1", "above_valence_band_eV": null, "below_conduction_band_eV": null}]}, "structure": {"cell": {"a": 3.205, "c": 12.595}, "sites": [["Mo", "1a", 0, 0, 0], ["Mo", "1b", "1/3", "2/3", 0.4899], ["Se", "1a", 0, 0, 0.6252], ["S", "1a", 0, 0, 0.3682], ["S", "1b", "1/3", "2/3", 0.1228], ["S", "1b", "1/3", "2/3", 0.8773]], "relaxed_in": "r²SCAN+rVV10", "starting_structure": "a calculated one from the Materials Project"}, "ground_state": {"method": "r²SCAN+rVV10", "program": "our DFT code", "energy_above_hull_meV_per_atom": 7, "magnetic_order": "none"}, "notes_on_the_results": {"notes": ["Charges from +1 to −1 were calculated, in a supercell of 54 atoms whose images lie 9.6 Å apart. There, at one mean-value k-point, away from Γ, VASP relaxed nine defect structures with PBEsol, and then, with r²SCAN+rVV10, the best at each charge that the defect held. A relaxation stops, often at its first step in the second functional, once it is predicted to gain under 4 meV more in the first or 8 meV in the second, and that gain is counted. One that runs out of steps may have up to 50 meV left. The size correction (after Kumagai and Oba) uses a static permittivity of 6.1 to 15.4 by axis. Of two sites it is on the one that is lowest at a charge of +1, by 0.31 eV in PBEsol. Its other charges were started only there, and on another site its levels may differ.", "VASP then ran HSE06 on two of the defect's structures and on the perfect cell, with the atoms held. Those are the states that were stable in r²SCAN or might become so, and the hybrid hasn't tested any other charge. The valence-band top is the perfect cell's highest level, moved by r²SCAN's step from its k-point to the true top, and the gap of 1.2 eV is HSE06's by our DFT code.", "A carrier is widely spread in the hybrid. In so small a cell its exchange with itself and the size correction then make its level too deep, so that isn't settled. In our tests such acceptors came out 0.15 to 0.35 eV deeper than measured.", "As the Fermi level rises through the gap, the defect's charge goes from 0 to −1. (0/−1) isn't settled, and came out 0.18 eV above the valence-band top and 0.99 eV below the conduction-band bottom. No positive state was found to be stable in the gap.", "Counting from the valence-band top, the study from r²SCAN+rVV10's energies, in the same gap, has (0/−1) shallow, about 0.087 eV from the valence-band top by a hydrogen-like model.", "At a charge of 0, with one unpaired electron and 64% of the atoms' spin on seven Mo and one Nb, it has 6 S at 2.46 Å, where Mo had 6 S at 2.41 Å. At a charge of −1, it has 6 S at 2.46 Å, where Mo had 6 S at 2.41 Å.", "At a charge of 0 a carrier has a wide orbital, which in so small a cell gains up to 0.13 eV too much by exchange with itself, so it may be bound that much less.", "The remaining notes are on the crystal's structure and ground state.", "An estimate puts this formula's other structure higher. It rests on a stored DFT result in our DFT code's r²SCAN, shifted by a fit to the scale of our DFT code's r²SCAN+rVV10. Only the shift depends on a structure that a learned potential relaxed.", "At its size, the gap in r²SCAN+rVV10 is typically 20 to 40% too narrow, by our tests, and can be under half the real one."]}, "run_times": {"this_property": ["Our DFT code, r²SCAN single point, 2 runs (6 atoms): 5 s (98 k-points) and 9 s (432 k-points) on 4 vCPUs (Intel Xeon).", "Our DFT code, r²SCAN single point with band energies, 3 runs (6 atoms, 225 k-points): from 6 s (bands at 4 k-points) to 17 s (bands at 179 k-points) on 4 vCPUs, summing to 31 s.", "Our DFT code, HSE06 single point with band energies (6 atoms, 225 k-points, bands at 2 k-points): 55 s on 16 vCPUs (AMD EPYC).", "Our DFT code, HSE06 single point (6 atoms, 225 k-points): 40 s on 16 vCPUs (AMD EPYC).", "Our DFT code, r²SCAN DFPT Γ-point phonons, permittivity and Born charges with their ground state (6 atoms, 225 k-points, 225-point k-mesh for the density and further k-points of its own for the field's response): 19 s on 16 vCPUs (AMD EPYC).", "pydefect, finite-size charge corrections, 9 runs: 2 to 3 s each on 4 vCPUs (AMD EPYC), summing to 20 s.", "Its runs, timed or not, include those on the perfect crystal, and the semilocal search for the defect's structures."]}}